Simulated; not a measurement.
{"formula": "Na2MnN2", "space_group": "Ibam", "property": "magnetic ordering temperature, exchange couplings and magnons", "method": {"name": "r²SCAN linear response, with a classical Monte Carlo", "program": "The DFT code and UppASD 6.0.2", "known_error": "On insulators it came within a fifth of the measured ordering temperature for 10 of 16 in our first test, but within a quarter for only 3 of 11 in a second, where it gave 0.5 to 5 times the measured one."}, "notes": ["The spins are turned slightly, with all the electrons free to relax, and the energy is mapped on E = −Σ J e·e over pairs of unit vectors, so a positive J favours parallel spins.", "The response is on a k-mesh of 135 points, with 212 empty bands and a smearing of 0.05 eV.", "The Curie–Weiss temperature is much rougher than an ordering temperature, and can have the wrong sign where couplings compete.", "A coupling's neighbours are the number of such pairs that an atom of its first site has, on average.", "With the same couplings, quantum spins S would have mean-field and Curie–Weiss temperatures (S + 1)/S times as large as these classical ones.", "For Cr, Mn, Fe and Ni, r²SCAN's couplings are about 1.1 to 1.7 times too strong (judging by Alaei et al., arXiv:2504.15764). Classical spins order too low, which partly hides that in the temperature.", "The remaining notes are on the crystal's structure and ground state.", "r²SCAN can choose the wrong magnetic order, or give one to a crystal that really has none."], "caution": "Some of these results are doubtful; see the notes after them.", "structure": {"cell": {"a": 5.477, "b": 9.533, "c": 4.973}, "sites": [["Na", "8j", 0.1201, 0.3431, 0], ["Mn", "4a", 0, 0, 0.25], ["N", "8j", 0.1819, 0.096, 0]], "relaxed_in": "r²SCAN", "starting_structure": "a calculated one from the Alexandria database"}, "values": {"neel_temperature_K": null, "mean_field_temperature_K": 1690, "curie_weiss_temperature_K": -1970, "model_keeps_the_order": true, "magnon_bandwidth_meV": 463, "fastest_magnon_speed_km_per_s": 170, "mean_spins_with_what_they_induce_μB": {"Mn": 1.71}, "chief_couplings": [{"pair": "Mn–Mn", "distance_Å": 2.49, "neighbours": 2, "spins": "opposed", "J_meV": -236.6}, {"pair": "Mn–Mn", "distance_Å": 4.97, "neighbours": 2, "spins": "parallel", "J_meV": -20.1}, {"pair": "Mn–Mn", "distance_Å": 6.03, "neighbours": 8, "spins": "half opposed", "J_meV": 0.22}]}, "ground_state": {"method": "r²SCAN", "program": "dft", "energy_above_hull_meV_per_atom": 0, "magnetic_order": "antiferromagnetic"}, "notes_on_the_results": {"notes": ["In this calculation it is an insulator.", "All of one atom's couplings add up to: Mn +435 meV. In such a sum each counts as positive where it favours this order. The model fades them out between 7 and 14 Å, and each sum is of the faded ones, though the chief couplings are given whole. In the model, parallel spins lie 472 meV per spin above this order, with the structure held.", "This order isn't quite stable in the model, but cooling it in UppASD finds nothing that is lower by a thousandth of its energy.", "In a classical Monte Carlo (UppASD) it orders at 79 K, against 1690 K in mean field. Its couplings of over a twentieth of the strongest join the spins only into chains. The Monte Carlo's figure then rests on what little holds the order together, and on the shape of the sample that was simulated, so it isn't given as a value. Whether and where the real crystal orders would also depend on quantum fluctuations and on the anisotropy, which is left out.", "The magnons are from linear spin-wave theory without anisotropy. The long waves' speed in the slowest direction couldn't be settled.", "The remaining notes are on the crystal's structure and ground state.", "Without a U, the gap in r²SCAN of a compound with moments on an open d shell can be several times too narrow."]}, "run_times": {"this_property": ["r²SCAN single point (20 atoms, 72 k-points, spin-polarised, light settings): 8 s on 16 vCPUs (Intel Xeon).", "r²SCAN single point with exchange couplings (20 atoms, 135 k-points, spin-polarised): 17 min on 16 vCPUs (Intel Xeon).", "UppASD, classical Heisenberg Monte Carlo temperature scan with the model's ground state and spin waves (4 spins and 344 couplings per cell, supercells of some thousands of spins): 17 s on 16 vCPUs (AMD EPYC).", "Together these used 4.6 vCPU-hours."]}}